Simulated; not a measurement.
{"formula": "Cu3P2Se8", "space_group": "P-3m1", "property": "band gap", "method": {"name": "HSE06, without phonons or spin–orbit coupling", "program": "dft", "known_error": "In our tests on 44 magnetic insulators of 3d metals, HSE06 missed the measured gap, mostly an edge of absorption, by 0.7 eV on average, and was usually too wide."}, "notes": ["Whether the gap is direct is judged in the zone of the magnetic cell, which is twice as large as the crystal's primitive cell and folds its bands.", "The remaining notes are on the crystal's structure and ground state.", "r²SCAN+rVV10 can choose the wrong magnetic order, or give one to a crystal that really has none."], "caution": "The crystal's structure or ground state is in some doubt; see the notes after the results.", "values": {"band_gap_eV": 0.99, "gap_type": "indirect", "least_direct_gap_eV": 1.04, "sizes_of_the_largest_moments_within_atomic_spheres_μB": {"Cu": 0.39, "Se": 0.15}}, "structure": {"cell": {"a": 7.606, "c": 6.227}, "sites": [["Cu", "3e", 0.5, 0, 0], ["P", "2d", "1/3", "2/3", 0.3742], ["Se", "2d", "1/3", "2/3", 0.7157], ["Se", "6i", 0.1813, 0.8187, 0.2126]], "relaxed_in": "r²SCAN+rVV10", "starting_structure": "a calculated one from the Open Quantum Materials Database"}, "ground_state": {"method": "r²SCAN+rVV10", "program": "dft", "energy_above_hull_meV_per_atom": 71, "band_gap_eV": 0.18, "magnetic_order": "antiferromagnetic"}, "notes_on_the_results": {"notes": ["The remaining notes are on the crystal's structure and ground state.", "The crystal's relaxation moved far from the starting structure.", "The crystal's strongest bonds, judged by their lengths, formed layers before its relaxation, and now form a three-dimensional network.", "Calculated moments can open a gap as narrow as this crystal's in one that is really a metal, as r²SCAN's do in TaSe₂, though a real gap may also be wider."]}, "run_times": {"this_property": ["HSE06 single point with band energies, 2 runs (26 atoms, 16 k-points, spin-polarised): 5.2 min (bands at 8 k-points) and 6.2 min (bands at 7 k-points) on 32 vCPUs (Intel Xeon).", "PBEsol+U single point (26 atoms, 9 k-points, spin-polarised): 38 s on 4 vCPUs (Intel Xeon).", "HSE06 single point (26 atoms, 16 k-points, spin-polarised): 71 s on 32 vCPUs (Intel Xeon).", "Together these used 6.8 vCPU-hours."]}}